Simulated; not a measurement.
{"formula": "Na3Sr3Sb2P", "space_group": "P-62m", "property": "refractive index and optical absorption", "method": {"name": "r²SCAN+rVV10 by independent particles, moved to HSE06's gap, without excitons, local fields, phonons or spin–orbit coupling", "program": "dft", "known_error": "In our tests on 54 crystals with direct gaps over 1.2 eV, it missed the refractive index measured below the gap by 3% on average, while Abbe numbers were about a quarter too high, and absorption near the edge was often only half the measured."}, "notes": ["If p, d or f levels of Sb form a band edge, spin–orbit coupling mixes them, which can shrink the spread between polarisations.", "The onsets share the error of HSE06's gap. In our tests on 150 semiconductors to which it gave 1 to 4 eV, HSE06 missed the measured gap by 0.3 eV on average, and was up to about 1 eV too narrow in ionic ones.", "The remaining notes are on the crystal's structure and ground state.", "The gap in r²SCAN+rVV10 is typically 20 to 30% too narrow, by our tests."], "caution": "Some of these results are doubtful; see the notes after them.", "structure": {"cell": {"a": 8.049, "c": 4.729}, "sites": [["Na", "3f", 0.2313, 0, 0], ["Sr", "3g", 0.6032, 0, 0.5], ["Sb", "2c", "1/3", "2/3", 0], ["P", "1b", 0, 0, 0.5]], "relaxed_in": "r²SCAN+rVV10", "starting_structure": "a calculated one from the Open Quantum Materials Database"}, "values": {"refractive_index_at_long_wavelengths": 2.76, "electronic_permittivity": 7.62, "refractive_index_at_589_nm": 3.4, "refractive_index_at_589_nm_by_polarisation": {"across c": 3.4, "along c": 3.42}, "birefringence_at_long_wavelengths": 0.006, "birefringence_at_589_nm": 0.027, "abbe_number": null, "onset_of_direct_absorption_at_1_per_μm_eV": 1.83, "onset_above_band_gap_eV": 0.03, "onset_of_direct_absorption_at_10_per_μm_eV": 2.37, "direct_absorption_at_589_nm_per_μm": 3.9, "efficiency_of_an_ideal_solar_cell_0.5_μm_thick_by_direct_absorption_percent": 25.6}, "ground_state": {"method": "r²SCAN+rVV10", "program": "dft", "energy_above_hull_meV_per_atom": 17, "magnetic_order": "none"}, "notes_on_the_results": {"notes": ["Every transition is moved up by 0.23 eV, which makes the least direct gap 1.79 eV, as in HSE06. That is also its band gap.", "The transition across r²SCAN+rVV10's least direct gap, at Γ, is allowed: its Kane energy 2|p|²/m is 2.13 eV, as a mean over polarisations (0.00 across c and 6.4 along c). Another strong transition lies only 0.14 eV higher, and isn't counted.", "Some polarisation reaches 1 per μm at 1.79 eV, and at 2.26 eV all of them do, a spread of 0.47 eV. By axis, it is first reached at 2.26 eV across c and 1.79 eV along c.", "Up to 9 eV, the mean ε₂, smoothed by 0.1 eV, has a peak of 15 at 3.4 eV.", "Light of 589 nm lies above the direct gap, so the index there is the real part of a complex one, which we haven't tested and which can change fast with the wavelength. The mean index rises by 0.5844 from 656 to 486 nm, for an Abbe number of 4.1, which doesn't count, since the crystal absorbs at or near those wavelengths.", "Sunlight (AM1.5G) offers 19.9 mA/cm² above the band gap of 1.79 eV, of which a film 500 nm thick on a mirror, with no reflection at its front, absorbs 18.6. With only the radiative loss of a perfect absorber with that gap, a film's efficiency would be 25.6%.", "Spin–orbit coupling, which is left out, narrows the least direct gap by 0.08 eV, and may move the onsets by as much."]}, "run_times": {"this_property": ["HSE06 single point with band energies (9 atoms, 45 k-points, bands at 5 k-points): 93 s on 16 vCPUs (Intel Xeon).", "r²SCAN+rVV10 single point with independent-particle optics (9 atoms, 96 k-points, 109 bands, k·p interpolation between the k-points): 85 s on 4 vCPUs (Intel Xeon).", "r²SCAN+rVV10 single point with independent-particle optics (9 atoms, 96 k-points, 1 k-point for the optics, 33 empty bands): 34 s on 4 vCPUs (Intel Xeon).", "Together these used 33 vCPU-minutes."]}}